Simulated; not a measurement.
{"formula": "Sc5Ag4Zn", "space_group": "P4/mmm", "property": "surface energy and work function", "of": {"face": "(1 0 0)", "terminations": ["Zn (out of Ag4Zn), with 5 Sc at 1.70 Å beneath it as cut", "4 Ag (out of Ag4Zn), with 5 Sc at 1.70 Å beneath it as cut"]}, "method": {"name": "r²SCAN on a slab", "program": "dft", "known_error": "In our r²SCAN tests, work functions were 0.2 eV too low on average and up to 0.7 (37 faces of 16 crystals), and five elements' mean surface energies within 21% of measurement; compounds' are untested."}, "notes": ["The surface stress is rough: in our test on one face of a metal, it went from 0.8 to 1.9 N/m with the mesh and the thickness.", "The cut shares one plane's atoms unevenly between the two sides, and a face that ends in a whole plane can have very different values.", "The slab's two sides differ, so its energy and stress are their means, and any pair of numbers is in the order of the terminations.", "The slab is bare and stoichiometric. A learned potential (PET-OMat) chose its cut and starting positions, from which r²SCAN relaxed it, with its middle held. A reconstruction may have been missed, and no other thickness was tried."], "values": {"mean_surface_energy_J_per_m2": 1.51, "work_function_eV": [3.7, 3.97], "mean_tensile_surface_stress_averaged_over_directions_N_per_m": 1.1, "outer_atoms_move_out_from_slab_middle_A": [{"Zn": -0.07}, {"Ag": -0.03}]}, "structure": {"cell": {"a": 3.401, "c": 16.968}, "sites": [["Sc", "1a", 0, 0, 0], ["Sc", "2g", 0, 0, 0.2022], ["Sc", "2g", 0, 0, 0.4048], ["Ag", "2h", 0.5, 0.5, 0.1011], ["Ag", "2h", 0.5, 0.5, 0.3044], ["Zn", "1d", 0.5, 0.5, 0.5]], "relaxed_in": "r²SCAN", "starting_structure": "a calculated one from the Open Quantum Materials Database", "slab": {"atoms": 40, "thickness_A": 13.6, "surface_cell": {"a": 3.4, "b": 16.97, "gamma": 90.0}}}, "ground_state": {"method": "r²SCAN", "program": "dft", "energy_above_hull_meV_per_atom": 0, "magnetic_order": "none"}, "notes_on_the_results": {"notes": ["The cut breaks 27.7 Sc–Ag (2.95 to 2.96 Å), 8.7 Sc–Sc (3.40 Å), 6.9 Ag–Ag (3.40 Å), 6.9 Sc–Zn (2.90 Å) and 3.5 Ag–Zn (3.32 Å) bonds per nm², for the two new faces together.", "Another cut of this face gives 1.48 J/m², as the mean of its two sides."]}, "run_times": {"this_property": ["The learned potential PET-OMat, first guess at the structure, which DFT may not use (10 atoms): 12 s on 4 vCPUs (AMD EPYC).", "The learned potential PET-OMat, screening and relaxations of candidate slabs, 4 runs (at most 112 atoms): from 20 s (1 face) to 3.3 min (15 faces) on 16 vCPUs (AMD EPYC), summing to 4.9 min.", "r²SCAN relaxation in a fixed cell, 5 runs (cell with vacuum, 4 steps): from 19 s (10 atoms, 121 k-points) to 2.5 min (40 atoms, 33 k-points) on 16 vCPUs (Intel Xeon), summing to 5.9 min.", "r²SCAN single point, 6 runs: from 21 s (10 atoms, 1,024 k-points) to 2.6 min (40 atoms, 64 k-points, cell with vacuum) on 16 vCPUs, summing to 7.4 min.", "r²SCAN single point, 2 runs (10 atoms, 256 k-points, cell with vacuum): 57 to 66 s each on 4 vCPUs (Intel Xeon).", "Together these used 5.0 vCPU-hours.", "These runs were for 5 cuts of its faces together."]}}